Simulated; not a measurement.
{"property": "hyperfine couplings of a paramagnetic defect, as ESR and ENDOR would see them", "host": "zircon, ZrSiO₄", "formula": "ZrSiO4", "defect": "N on a site of O next to a vacancy of O", "symbol": "N_O–v_O", "charge": 2, "spin_S": "1/2", "method": "Every coupling is calculated by DFT, and not measured, in the plane-wave PAW program VASP 6.6.1 (a patched build), with the tensors as in Szász, Hornos, Marsman and Gali (Phys. Rev. B 88, 075202). Each is under its method's name: the screened hybrid HSE06; DD-PBE0, an unscreened hybrid with a share of 1/ε∞ = 0.257 of exact exchange (with ε∞ from r²SCAN in our DFT code); the meta-GGA r²SCAN; or the GGA PBEsol. With less exact exchange a trapped carrier tends to spread further. The cell has 180 sites, on r²SCAN's lattice from our DFT code, with the Γ point alone, a cutoff of 400 eV and the PAW files N, O, Si_GW and Zr_sv_GW. The starting structure and the spin came from an earlier search over sites, shapes and spins, in r²SCAN and HSE06 in our DFT code. HSE06 relaxed it at that spin, aiming at forces under 0.05 eV/Å. Each method was then made self-consistent at that one structure and spin, from HSE06's orbitals. The contact term includes VASP's perturbative term for the core's polarisation at N and O, which VASP finds with a GGA's potential in every method. It leaves out the frozen core's polarisation at Si and Zr. The calculation is scalar-relativistic, with no spin–orbit coupling, and so has no g shift and no orbital term. It has no vibrations either. Nuclear spins, moments and abundances are from EasySpin's table, after Stone (IAEA INDC(NDS)-0658 and 0650).", "lab_check": "For nuclei other than transition-metal guests' own, the method passed its check against 73 measured couplings of 45 centres: HSE06's median error in a coupling's size was 7%, with 65 within 30%. DD-PBE0's was 7%, r²SCAN's 10% and PBEsol's 19%. HSE06's median error in 16 measured quadrupole couplings' sizes was 8%, and 58 of 71 centres had the point group of their source's model. Signs weren't checked, and many of the measured values were read from abstracts or from others' tables. Another 8 measured centres have no finished calculation.", "known_error": "In tests in HSE06 on a few centres, the largest coupling of the atom with the most spin changed by up to 7% in a cell twice as large (5 centres, in SiC, AlN, Si₃N₄ and HfO₂), by up to 3% with a higher cutoff and finer grids (9 centres), and by under 1% when relaxed further (10). In the first two of those tests, weaker couplings changed by up to 11% and 6%. All of those were at the Γ point. For five more centres in smaller cells of InGaZnO₄, In₂O₃ and ZnO, three of them at a mean-value point, the higher cutoff and finer grids changed none by over 4%. In narrower gaps the spin reaches further, and the errors are larger: for Se⁺ in Si, in PBEsol, 512 sites on a mesh changed the nearest Si's coupling by about 20%, and a weaker one by over a factor of two. Each PAW file was tested on a few small radicals or free ions, against all-electron X2C in PySCF in the same functional, with the coupling's operator by our own code. Each isotope below has VASP's error in a for the worst test with s-like spin, and for the worst with pure p or d spin, whose a comes from polarisation alone, where there was such a test. Those errors are percentages of the all-electron HSE06 value, and a positive one lies on the side away from zero. With p or d spin, much of r²SCAN's and PBEsol's difference from HSE06 in a is this error in the core's treatment, so b and the atoms' spins compare the functionals more fairly. The field gradients weren't tested in that way. Quadrupole couplings of B, Zn, Ga, Ge and In may be somewhat off. Searching 61 defects again, with three times the random moves, found a lower state at 7 of their 183 stable charges (4%).", "definitions": "Couplings are for H = S·A·I, with the state's whole spin S, and include the sign of the isotope's magnetic moment. The isotropic part a is the contact term. The axial part b is half of the dipolar principal value of largest size, so an axial tensor has a + 2b along its axis and a − b across it. At g = 2, 28.0 MHz splits a line by 1 mT. Vzz is the electric field gradient's principal value of largest size, and η is |Vxx − Vyy|/|Vzz|. In the methods other than HSE06, b and Vzz are from the principal values whose axes lie nearest to HSE06's. An atom's spin is the net spin, in electrons, of all the space that is nearer to it than to any other atom, so a vacancy's is shared among its neighbours. The parts by angular momentum are those within its PAW sphere, which misses much of a diffuse orbital and can take in some of a neighbour's. Places are in Å from the defect's middle. They and the axes are in the Cartesian frame of the primitive cell below. A small v is a vacancy.", "notes": ["A small a of Zr is rough, and wasn't used in finding the point group. The couplings were calculated with VASP's fine grid doubled. "], "structure_in_HSE06": {"in_words": "One N lies on a 3-fold site of O, with 1 Si at 1.77 Å and 2 Zr at 2.23 to 2.28 Å. A 3-fold site of O is empty, 2.28 Å from the N. Of the host's other atoms, these have drawn together: Si–O from 3.31 to 1.74 Å. Of the host's other atoms, these have drawn apart: O–Zr from 2.27 to 3.18 Å.", "atoms_as_element_x_y_z_spin": ["N 0.00 0.42 1.06 0.87", "Si 0.01 1.68 2.31 0.01", "Zr 0.00 -1.80 0.93 -0.01", "Zr 0.00 1.89 -0.68 -0.01", "O 0.00 -2.89 -1.13 0.00", "Si 0.00 -2.36 -2.64 0.00", "O 0.02 2.95 1.28 0.01", "O -1.24 -1.49 -3.18 0.00", "O 1.24 -1.50 -3.19 0.00", "O 2.07 1.65 -0.22 0.03", "O -2.07 1.68 -0.21 0.03", "O -2.02 -1.60 0.39 0.01", "O 2.02 -1.61 0.39 0.01", "O 1.19 1.65 -2.53 0.00", "O -1.20 1.66 -2.53 0.00", "O -1.21 1.65 3.38 0.01", "O 1.23 1.66 3.38 0.01", "O -1.21 -1.67 2.77 0.00", "O 1.21 -1.68 2.77 0.00", "O 0.00 -3.47 -3.99 0.00"]}, "spin_on_all_atoms_by_element": {"HSE06": {"N": 0.87, "O": 0.13, "Si": 0.01, "Zr": -0.02}, "DD-PBE0": {"N": 0.88, "O": 0.13, "Si": 0.01, "Zr": -0.02}, "r²SCAN": {"N": 0.86, "O": 0.16, "Si": 0.01, "Zr": -0.02}, "PBEsol": {"N": 0.79, "O": 0.21, "Si": 0.01, "Zr": -0.02}}, "isotopes": {"¹⁴N": {"I": "1", "γ/2π_MHz/T": 3.078, "Q_barn": 0.02044, "natural_abundance_percent": 99.632, "tests_on_radicals": {"with s-like spin": {"all_electron_a_in_HSE06_MHz": 127, "VASP's_error_percent": {"HSE06": 2, "r²SCAN": 13, "PBEsol": 5}}, "with pure p spin": {"all_electron_a_in_HSE06_MHz": 26.2, "VASP's_error_percent": {"HSE06": 6, "r²SCAN": 67, "PBEsol": 22}}, "VASP's_error_in_b_in_HSE06_percent": 3}}, "²⁹Si": {"I": "1/2", "γ/2π_MHz/T": -8.465, "natural_abundance_percent": 4.6832, "tests_on_radicals": {"with s-like spin": {"all_electron_a_in_HSE06_MHz": -416, "VASP's_error_percent": {"HSE06": 1, "r²SCAN": -5, "PBEsol": 2}}, "with pure p spin": {"all_electron_a_in_HSE06_MHz": -145, "VASP's_error_percent": {"HSE06": 3, "r²SCAN": -15, "PBEsol": 8}}, "VASP's_error_in_b_in_HSE06_percent": -1}}, "¹⁷O": {"I": "5/2", "γ/2π_MHz/T": -5.774, "Q_barn": -0.0256, "natural_abundance_percent": 0.038, "tests_on_radicals": {"with s-like spin": {"all_electron_a_in_HSE06_MHz": -275, "VASP's_error_percent": {"HSE06": 3, "r²SCAN": 15, "PBEsol": 6}}, "with pure p spin": {"all_electron_a_in_HSE06_MHz": -58.8, "VASP's_error_percent": {"HSE06": 5, "r²SCAN": 69, "PBEsol": 19}}, "VASP's_error_in_b_in_HSE06_percent": 2}}, "⁹¹Zr": {"I": "5/2", "γ/2π_MHz/T": -3.975, "Q_barn": -0.176, "natural_abundance_percent": 11.22, "tests_on_radicals": {"with pure d spin": {"all_electron_a_in_HSE06_MHz": 241, "VASP's_error_percent": {"HSE06": 16, "r²SCAN": 58}}, "with s-like spin": {"all_electron_a_in_HSE06_MHz": -255, "VASP's_error_percent": {"HSE06": -12, "r²SCAN": -9, "PBEsol": -10}}, "VASP's_error_in_b_in_HSE06_percent": 0}}}, "about_the_shells": "No symmetry was imposed on the runs. The approximate point group has those of the crystal's operations that keep the nearby atoms within 0.07 Å (0.2 Å in a flexible network, if its bonds match), and the main spins and their couplings within 15%, in HSE06 or on a mesh if one was run. Spins and tensors are averaged over it, since the supercell and its k-point often have less symmetry than the defect. Where they split like nuclei by more than that, the group found is too low. A shell is the nuclei of one element that lie about as far from the defect's middle and whose principal values match within about 5% of the largest, by symmetry or by chance. Its values are their mean, and its place, neighbours and axis are those of one of them. Only the defect's own atoms, those with the most spin and the most strongly coupled are given, and none that lies nearly as close to the defect's image in the next cell. The values are for one frozen structure, whose spin can be gathered on fewer atoms than ESR finds. A real centre that hops or tunnels between like distortions shows their average, and one on another of the host's sites may differ.", "approximate_point_group": "Cs", "shells": [{"nucleus": "¹⁴N", "count": 1, "role": "the defect's own and the one with the most spin in HSE06", "place_Å": "0.00 0.42 1.06", "neighbours": "1 Si at 1.77 Å and 2 Zr at 2.23 to 2.28 Å", "spin_on_each_atom": {"HSE06": 0.874, "DD-PBE0": 0.875, "r²SCAN": 0.856, "PBEsol": 0.793}, "spin_in_its_sphere_in_HSE06": {"s": 0.02, "p": 0.549}, "isotropic_a_MHz": {"HSE06": 25.6, "DD-PBE0": 25.6, "r²SCAN": 50.8, "PBEsol": 19.0}, "core's_part_of_a_in_HSE06_MHz": -39.7, "axial_b_MHz": {"HSE06": 39.3, "DD-PBE0": 39.4, "r²SCAN": 39.2, "PBEsol": 35.5}, "principal_values_in_HSE06_MHz": [104, -14.5, -13.0], "axis_of_b_in_HSE06": "1.00 0.00 0.00", "quadrupole_coupling_eQVzz/h_MHz": {"HSE06": 5.28, "DD-PBE0": 5.3, "r²SCAN": 5.17, "PBEsol": 4.82}, "η_in_HSE06": 0.37}, {"nucleus": "²⁹Si", "count": 1, "place_Å": "0.01 1.68 2.31", "from_the_nearest_atom_with_the_most_spin_Å": 1.77, "neighbours": "3 O at 1.63 Å and 1 N at 1.77 Å", "spin_on_each_atom": {"HSE06": 0.013, "DD-PBE0": 0.013, "r²SCAN": 0.009, "PBEsol": 0.013}, "spin_in_its_sphere_in_HSE06": {"s": -0.004, "p": -0.004, "d": 0.007}, "isotropic_a_MHz": {"HSE06": 31.5, "DD-PBE0": 31.6, "r²SCAN": 33.0, "PBEsol": 28.1}, "axial_b_MHz": {"HSE06": 0.96, "DD-PBE0": 0.95, "r²SCAN": 0.9, "PBEsol": 0.94}, "principal_values_in_HSE06_MHz": [33.4, 31.1, 30.1], "axis_of_b_in_HSE06": "0.00 0.93 -0.36"}, {"nucleus": "¹⁷O", "count": 2, "place_Å": "2.07 1.65 -0.22", "from_the_nearest_atom_with_the_most_spin_Å": 2.72, "neighbours": "1 Si at 1.63 Å and 2 Zr at 2.13 to 2.31 Å", "spin_on_each_atom": {"HSE06": 0.029, "DD-PBE0": 0.029, "r²SCAN": 0.033, "PBEsol": 0.042}, "spin_in_its_sphere_in_HSE06": {"s": 0.002, "p": 0.025}, "isotropic_a_MHz": {"HSE06": -12.4, "DD-PBE0": -12.4, "r²SCAN": -13.9, "PBEsol": -10.9}, "core's_part_of_a_in_HSE06_MHz": 3.98, "axial_b_MHz": {"HSE06": -5.2, "DD-PBE0": -5.15, "r²SCAN": -5.92, "PBEsol": -6.81}, "principal_values_in_HSE06_MHz": [-22.8, -7.24, -7.12], "axis_of_b_in_HSE06": "0.65 0.59 -0.48", "quadrupole_coupling_eQVzz/h_MHz": {"HSE06": -2.74, "DD-PBE0": -2.74, "r²SCAN": -2.51, "PBEsol": -2.36}, "η_in_HSE06": 0.88}, {"nucleus": "⁹¹Zr", "count": 1, "place_Å": "0.00 -1.80 0.93", "from_the_nearest_atom_with_the_most_spin_Å": 2.23, "neighbours": "6 O at 2.05 to 2.33 Å and 1 N at 2.23 Å", "spin_on_each_atom": {"HSE06": -0.008, "DD-PBE0": -0.008, "r²SCAN": -0.01, "PBEsol": -0.008}, "spin_in_its_sphere_in_HSE06": {"s": -0.003, "p": -0.001, "d": -0.007}, "isotropic_a_MHz": {"HSE06": 14.9, "DD-PBE0": 14.6, "r²SCAN": 15.6, "PBEsol": 12.6}, "axial_b_MHz": {"HSE06": 1.11, "DD-PBE0": 1.12, "r²SCAN": 1.25, "PBEsol": 0.88}, "principal_values_in_HSE06_MHz": [17.1, 14.4, 13.2], "axis_of_b_in_HSE06": "0.00 0.99 -0.11", "quadrupole_coupling_eQVzz/h_MHz": {"HSE06": -56.4, "DD-PBE0": -56.5, "r²SCAN": -56.1, "PBEsol": -56.5}, "η_in_HSE06": 0.26}, {"nucleus": "⁹¹Zr", "count": 1, "place_Å": "0.00 1.89 -0.68", "from_the_nearest_atom_with_the_most_spin_Å": 2.28, "neighbours": "6 O at 2.01 to 2.22 Å and 1 N at 2.28 Å", "spin_on_each_atom": {"HSE06": -0.014, "DD-PBE0": -0.014, "r²SCAN": -0.016, "PBEsol": -0.014}, "spin_in_its_sphere_in_HSE06": {"s": -0.003, "p": -0.001, "d": -0.011}, "isotropic_a_MHz": {"HSE06": 10.1, "DD-PBE0": 10.5, "r²SCAN": 10.8, "PBEsol": 8.76}, "axial_b_MHz": {"HSE06": 0.72, "DD-PBE0": 0.73, "r²SCAN": 0.81, "PBEsol": 0.6}, "principal_values_in_HSE06_MHz": [11.6, 9.6, 9.18], "axis_of_b_in_HSE06": "0.00 0.86 -0.51", "quadrupole_coupling_eQVzz/h_MHz": {"HSE06": -59.8, "DD-PBE0": -59.9, "r²SCAN": -59.0, "PBEsol": -58.6}, "η_in_HSE06": 0.17}, {"nucleus": "¹⁷O", "count": 2, "place_Å": "2.02 -1.61 0.39", "from_the_nearest_atom_with_the_most_spin_Å": 2.94, "neighbours": "1 Si at 1.63 Å and 2 Zr at 2.10 to 2.37 Å", "spin_on_each_atom": {"HSE06": 0.013, "DD-PBE0": 0.013, "r²SCAN": 0.016, "PBEsol": 0.02}, "spin_in_its_sphere_in_HSE06": {"s": 0.001, "p": 0.011}, "isotropic_a_MHz": {"HSE06": -4.75, "DD-PBE0": -4.75, "r²SCAN": -5.69, "PBEsol": -4.07}, "core's_part_of_a_in_HSE06_MHz": 1.8, "axial_b_MHz": {"HSE06": -2.45, "DD-PBE0": -2.43, "r²SCAN": -2.84, "PBEsol": -3.25}, "principal_values_in_HSE06_MHz": [-9.65, -2.34, -2.27], "axis_of_b_in_HSE06": "-0.42 0.90 0.10", "quadrupole_coupling_eQVzz/h_MHz": {"HSE06": -2.79, "DD-PBE0": -2.79, "r²SCAN": -2.57, "PBEsol": -2.47}, "η_in_HSE06": 0.83}, {"nucleus": "¹⁷O", "count": 2, "place_Å": "-1.21 1.65 3.38", "from_the_nearest_atom_with_the_most_spin_Å": 2.89, "neighbours": "1 Si at 1.63 Å and 2 Zr at 2.15 to 2.29 Å", "spin_on_each_atom": {"HSE06": 0.01, "DD-PBE0": 0.01, "r²SCAN": 0.012, "PBEsol": 0.016}, "spin_in_its_sphere_in_HSE06": {"p": 0.009}, "isotropic_a_MHz": {"HSE06": -1.71, "DD-PBE0": -1.72, "r²SCAN": -2.19, "PBEsol": -1.13}, "core's_part_of_a_in_HSE06_MHz": 1.48, "axial_b_MHz": {"HSE06": -2.11, "DD-PBE0": -2.09, "r²SCAN": -2.51, "PBEsol": -2.83}, "principal_values_in_HSE06_MHz": [-5.93, 0.45, 0.34], "axis_of_b_in_HSE06": "-0.05 0.59 0.81", "quadrupole_coupling_eQVzz/h_MHz": {"HSE06": -3.06, "DD-PBE0": -3.06, "r²SCAN": -2.85, "PBEsol": -2.69}, "η_in_HSE06": 0.74}, {"nucleus": "¹⁷O", "count": 2, "place_Å": "1.21 -1.68 2.77", "from_the_nearest_atom_with_the_most_spin_Å": 2.97, "neighbours": "1 Si at 1.63 Å and 2 Zr at 2.15 to 2.21 Å", "spin_on_each_atom": {"HSE06": 0.005, "DD-PBE0": 0.005, "r²SCAN": 0.006, "PBEsol": 0.008}, "spin_in_its_sphere_in_HSE06": {"p": 0.004}, "isotropic_a_MHz": {"HSE06": -1.44, "DD-PBE0": -1.43, "r²SCAN": -1.67, "PBEsol": -1.26}, "core's_part_of_a_in_HSE06_MHz": 0.7, "axial_b_MHz": {"HSE06": -1.17, "DD-PBE0": -1.16, "r²SCAN": -1.33, "PBEsol": -1.58}, "principal_values_in_HSE06_MHz": [-3.79, -0.31, -0.22], "axis_of_b_in_HSE06": "-0.25 0.81 -0.53", "quadrupole_coupling_eQVzz/h_MHz": {"HSE06": -2.61, "DD-PBE0": -2.62, "r²SCAN": -2.43, "PBEsol": -2.34}, "η_in_HSE06": 0.91}], "agreement_between_methods": {"about": "Each is against HSE06. The overlap is 1 − Σ|s − s′|/Σ(|s| + |s′|) over all atoms, and is 1 where their spins are the same. The counts and the mean are over the shells above that have a principal value of 5 MHz or more in HSE06, and the mean is of the changes' sizes, in the principal value whose axis lies nearest to that of HSE06's largest. DD-PBE0 has nearly HSE06's share of exact exchange in this host, so their agreement is little test.", "DD-PBE0": {"overlap_of_the_atoms'_spins": 1.0, "shells_with_the_same_sign_of_a": "7 of 7", "same_strongest_shell": true, "mean_change_in_the_largest_principal_value_percent": 1}, "r²SCAN": {"overlap_of_the_atoms'_spins": 0.97, "shells_with_the_same_sign_of_a": "7 of 7", "same_strongest_shell": true, "mean_change_in_the_largest_principal_value_percent": 13}, "PBEsol": {"overlap_of_the_atoms'_spins": 0.92, "shells_with_the_same_sign_of_a": "7 of 7", "same_strongest_shell": true, "mean_change_in_the_largest_principal_value_percent": 12}}, "host_crystal": {"space_group": "I4_1/amd", "primitive_cell_Å": ["3.3114 3.3114 2.9940", "-3.3114 -3.3114 2.9940", "3.3114 -3.3114 -2.9940"], "supercell_matrix": [[-3, -2, -2], [2, 0, -1], [0, -1, 2]], "nearest_image_Å": 13.8}, "run_times": ["a rough start in PBEsol or PBEsol+U, an HSE06 relaxation, and the couplings in HSE06 and then in the three other methods, in VASP (179 atoms): 16,807 s on 16 vCPUs (AMD EPYC)."]}